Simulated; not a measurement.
{"material": "amorphous Sn₃₉Zn₃₁In₃₀ oxide", "family": "amorphous oxide semiconductors", "design": {"base": "Sn", "second": "Zn", "second_percent": 31, "third": "In", "third_percent": 30, "fourth": null, "fourth_percent": 0}, "nominal_atomic_percent": {"In": 11.81, "O": 60.63, "Sn": 15.35, "Zn": 12.2}, "method": "One cell of this glass, which learned potentials quenched from the melt and DFT then relaxed. One cell's values scatter about the glass's. Springs kept the hot anions from pairing. So fast a quench leaves more disorder than a real glass has, and the composition may really crystallise or unmix. VASP then calculated the cells in r²SCAN+rVV10 at one k-point, without spin. A cell counts as relaxed if no force is over 0.15 eV/Å. A learned potential proposes how the ions follow a strain or a field, and directions in which it slides are pinned. That can leave one cell's modulus a fifth too high. The moduli are Voigt's averages, an upper bound. Neighbours are counted within 1.32 times the cation's usual distance to its three nearest anions, and their means are over the cations. The mean bond length averages each kind of bond's median. The formation energy is from the elements' crystals and molecules, whose runs had their own cutoff and k-meshes, with no correction. The electrons' responses are plain r²SCAN's. ε∞ is from our DFT code, by perturbation theory on a 3×3×3 mesh, with the cells as VASP had relaxed them. The ions' part of κ is VASP's, with Born charges from a finite field at one k-point. The spectrum is VASP's, of independent electrons on a 3×3×3 mesh, with the empty bands raised by HSE06's shift. Tauc's line is fitted where α is 30,000 to 200,000 per cm, and no gap is given where it ends well below the cells' lowest transitions. The index is at 633 nm, from our DFT code's ε∞, with that spectrum's dispersion.", "check_against_measurements": {"summary": "Against measurements on dense films and bulk glasses of oxides and oxynitrides, this method's mean error, and its root-mean-square error in a change, were: density 1% low and 5% (45 cases); Young's modulus 18% low and 21% (29 cases); index 1% high and 3% (34 cases); dielectric constant κ 3% low and 37% (76 cases); Tauc gap 13% low and 23% (31 cases, and 1 with no value). Over amorphous materials of all sorts, they were 1% high and 2% for 50 bond lengths, and 1% high and 13% for 53 coordination numbers. No formation energy or thermal conductivity was compared. Those cases had ε∞ from VASP's finite field at one k-point, so the index and κ with our DFT code's ε∞ haven't been compared with measurements.", "properties": {"density": {"bar": "met", "least_change_taken_as_resolved": "12%"}, "Young's modulus": {"bar": "missed, with an error in a change of 21% (23% among films), against a bar of 11% and 64% for predicting no change", "least_change_taken_as_resolved": "26%"}, "refractive index": {"bar": "missed, with an error in a change of 4.1% among films, against a bar of 3.5% and 19% for predicting no change", "least_change_taken_as_resolved": "7%"}, "dielectric constant κ": {"bar": "missed, with an error in a change of 37% (45% among films), against a bar of 15% and 90% for predicting no change", "least_change_taken_as_resolved": "57%"}, "mean bond length": {"bar": "missed, with an error in a change of 2.7% among films, against a bar of 2% and 22% for predicting no change", "least_change_taken_as_resolved": "4%"}, "mean coordination number": {"bar": "missed, with an error in a change of 13% (15% among films), against a bar of 10% and 69% for predicting no change", "least_change_taken_as_resolved": "17%"}}}, "atoms_in_the_cell": {"In": 12, "O": 63, "Sn": 16, "Zn": 13}, "density_g_per_cm3": 6.676, "youngs_modulus_gpa": 128.815, "mean_coordination": 5.659, "mean_bond_length_angstrom": 2.111, "formation_energy_ev_per_atom": -1.727, "static_dielectric_constant": 16.177, "refractive_index": 2.2, "bulk_modulus_gpa": 118.411, "shear_modulus_gpa": 48.842, "electronic_dielectric_constant": 4.516, "hse06_gap_between_levels_at_gamma_ev": 1.89, "failures": [], "structure_from_the_learned_potential": {"cubic_cell_side_angstrom": 10.886, "positions_angstrom": {"In": [[5.717, 8.943, 5.88], [8.04, 1.89, 2.134], [9.913, 4.52, 2.59], [4.895, 3.345, 2.056], [5.119, 8.894, 2.453], [0.685, 3.07, 8.329], [0.346, 1.495, 2.961], [9.632, 1.869, 5.525], [3.574, 3.587, 6.964], [0.856, 7.046, 3.648], [2.541, 9.971, 3.728], [2.861, 8.142, 6.7]], "O": [[1.029, 3.507, 2.184], [4.92, 1.454, 8.177], [1.213, 7.465, 5.733], [6.383, 2.205, 3.492], [5.131, 7.116, 9.529], [0.733, 10.684, 4.47], [7.501, 0.721, 8.469], [9.523, 0.264, 2.412], [1.575, 4.945, 7.891], [8.419, 5.732, 0.866], [9.299, 10.572, 10.472], [10.151, 9.076, 7.857], [0.429, 8.75, 10.745], [9.733, 8.041, 4.46], [5.86, 10.0, 10.231], [10.32, 3.772, 6.664], [2.301, 2.048, 7.44], [9.458, 6.263, 6.794], [0.556, 0.684, 9.592], [7.79, 2.81, 6.222], [1.422, 0.515, 1.443], [2.891, 10.537, 9.608], [8.196, 8.097, 10.167], [7.25, 7.772, 7.211], [6.826, 3.81, 1.48], [4.256, 10.8, 2.824], [10.824, 6.295, 1.83], [7.007, 5.295, 6.268], [0.977, 2.429, 4.75], [1.763, 3.114, 10.194], [1.644, 10.021, 7.07], [4.041, 4.571, 0.667], [3.344, 0.306, 5.435], [1.38, 8.718, 2.574], [6.117, 0.049, 5.436], [9.086, 8.715, 1.654], [7.212, 0.963, 0.498], [4.449, 9.385, 7.592], [6.966, 9.964, 2.34], [9.037, 10.652, 5.213], [4.705, 4.668, 8.253], [6.522, 3.16, 9.706], [5.15, 2.736, 5.755], [4.286, 1.887, 0.095], [10.304, 6.488, 9.496], [2.908, 4.825, 5.497], [9.354, 2.665, 3.626], [5.421, 4.951, 3.661], [5.748, 7.107, 1.706], [10.406, 1.208, 7.326], [2.637, 5.835, 3.082], [4.049, 8.424, 4.341], [9.362, 3.134, 0.98], [0.229, 5.145, 4.343], [7.698, 5.479, 8.85], [4.698, 6.976, 6.37], [7.096, 8.214, 4.416], [2.349, 8.033, 8.791], [8.138, 5.259, 3.871], [9.279, 3.147, 9.111], [3.511, 2.596, 3.379], [3.778, 8.578, 0.675], [2.226, 6.268, 0.07]], "Sn": [[4.776, 1.172, 4.356], [8.266, 6.801, 5.223], [5.866, 6.246, 7.88], [7.646, 9.773, 0.398], [2.317, 1.277, 10.718], [9.746, 7.218, 0.442], [5.95, 1.181, 9.855], [8.611, 9.59, 3.553], [8.024, 4.067, 10.675], [0.975, 9.631, 8.942], [9.38, 0.995, 9.015], [2.008, 4.03, 3.909], [6.613, 3.843, 4.809], [8.948, 7.549, 8.378], [4.234, 8.913, 9.619], [8.596, 4.318, 7.438]], "Zn": [[10.673, 9.475, 5.871], [1.97, 4.521, 0.781], [6.882, 5.728, 2.27], [1.449, 6.263, 9.235], [4.654, 3.8, 9.941], [0.615, 5.53, 6.283], [3.498, 0.31, 7.52], [6.461, 1.313, 6.892], [1.94, 7.943, 0.935], [4.059, 6.239, 4.42], [1.511, 0.947, 5.95], [4.331, 6.496, 0.513], [10.693, 10.225, 1.029]]}}, "structure_relaxed_by_dft": {"cubic_cell_side_angstrom": 10.85, "positions_angstrom": {"In": [[5.724, 8.944, 5.887], [8.014, 1.859, 2.152], [9.873, 4.507, 2.57], [4.886, 3.269, 2.003], [5.107, 8.871, 2.441], [0.664, 3.02, 8.321], [0.331, 1.518, 2.96], [9.567, 1.832, 5.526], [3.492, 3.638, 6.933], [0.827, 7.044, 3.635], [2.5, 9.979, 3.634], [2.861, 8.168, 6.625]], "O": [[1.02, 3.489, 2.162], [4.884, 1.49, 8.188], [1.175, 7.483, 5.713], [6.351, 2.194, 3.493], [5.14, 7.105, 9.505], [0.709, 10.663, 4.44], [7.469, 0.705, 8.449], [9.505, 0.245, 2.419], [1.586, 4.878, 7.833], [8.422, 5.687, 0.865], [9.305, 10.491, 10.466], [10.113, 9.053, 7.846], [0.443, 8.689, 10.696], [9.691, 7.996, 4.43], [5.841, 9.961, 10.221], [10.267, 3.74, 6.645], [2.288, 2.042, 7.413], [9.431, 6.233, 6.76], [0.566, 0.702, 9.581], [7.733, 2.798, 6.209], [1.465, 0.497, 1.502], [2.885, 10.502, 9.603], [8.166, 8.049, 10.13], [7.242, 7.764, 7.176], [6.823, 3.781, 1.485], [4.256, 10.778, 2.801], [10.827, 6.261, 1.797], [6.962, 5.286, 6.244], [0.994, 2.45, 4.743], [1.797, 3.104, 10.158], [1.636, 10.002, 7.049], [4.055, 4.556, 0.665], [3.317, 0.274, 5.404], [1.286, 8.724, 2.521], [6.091, 0.075, 5.427], [9.053, 8.647, 1.667], [7.235, 0.962, 0.482], [4.453, 9.393, 7.581], [6.947, 9.954, 2.345], [8.982, 10.586, 5.227], [4.678, 4.669, 8.208], [6.5, 3.153, 9.672], [5.081, 2.755, 5.742], [4.287, 1.862, 0.156], [10.286, 6.436, 9.44], [2.909, 4.883, 5.44], [9.318, 2.652, 3.634], [5.383, 4.95, 3.625], [5.802, 7.126, 1.66], [10.365, 1.177, 7.316], [2.601, 5.852, 3.015], [3.983, 8.403, 4.305], [9.355, 3.088, 0.984], [0.215, 5.138, 4.32], [7.667, 5.465, 8.824], [4.695, 6.995, 6.348], [7.051, 8.183, 4.396], [2.359, 8.006, 8.724], [8.107, 5.231, 3.859], [9.25, 3.114, 9.095], [3.486, 2.595, 3.358], [3.755, 8.54, 0.692], [2.251, 6.229, 0.019]], "Sn": [[4.736, 1.181, 4.353], [8.226, 6.771, 5.202], [5.846, 6.238, 7.852], [7.635, 9.722, 0.408], [2.314, 1.268, 10.72], [9.729, 7.178, 0.423], [5.932, 1.172, 9.842], [8.581, 9.55, 3.552], [8.009, 4.025, 10.651], [0.976, 9.599, 8.92], [9.345, 0.952, 9.011], [2.006, 4.041, 3.876], [6.55, 3.842, 4.793], [8.926, 7.513, 8.345], [4.215, 8.885, 9.593], [8.552, 4.289, 7.422]], "Zn": [[10.663, 9.415, 5.855], [1.978, 4.516, 0.78], [6.854, 5.707, 2.264], [1.478, 6.233, 9.151], [4.613, 3.783, 9.88], [0.587, 5.507, 6.256], [3.483, 0.338, 7.504], [6.409, 1.339, 6.891], [1.931, 7.849, 0.947], [4.045, 6.264, 4.356], [1.497, 0.949, 5.927], [4.348, 6.47, 0.509], [10.72, 10.092, 1.131]]}}, "run_times": ["r²SCAN response to a field in our DFT code, 4 runs (99 to 104 atoms): 29 to 34 s each on one H100."]}